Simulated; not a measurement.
{"formula": "InAlVF6", "space_group": "P312", "property": "lattice thermal conductivity", "of": {"temperature_K": 300}, "method": {"name": "the phonons' Boltzmann equation with three-phonon, four-phonon and isotope scattering but none by spins, and wave-like tunnelling between branches, on forces from r²SCAN+U", "program": "The DFT code, phono3py 4.13 and FourPhonon 1.3, with our own scripts for the force constants", "known_error": "In our test of r²SCAN near 300 K on 44 crystals that are bonded in three dimensions, it lay typically 13% above single crystals' measured values and 50% above polycrystals', and one in ten was off by a factor of 2. None of those was a metal or a magnet, or held hydrogen."}, "notes": ["The crystal is taken as perfectly ordered, and any mixing of its elements on one kind of site, as in a solid solution, would usually lower the conductivity, and greatly if their masses differ widely.", "The conductivity is a mean over directions, for the perfect lattice as it is at 0 K, whether or not that survives to this temperature.", "The force constants were fitted to the forces in 158 randomly displaced supercells, with Born charges found by perturbation theory with PBEsol+U, on the crystal as relaxed in that, with a U of 2.4 eV on V.", "The forces are those of the ferromagnetic state that was calculated, at 0 K. Heat that the spins carry is left out, and so is their scattering of phonons. That scattering would lower the lattice's part, above all where the spins are disordered. In our test at 300 K, MnF₂, MnO and MnTe, and NiO and Fe₂O₃ with a U, came out at 0.7 to 1.4 times their measured conductivities, but Cr₂O₃ at 3.4 times.", "The strongest bonds set the cubic forces' share, which says little of a loosely held atom.", "The carriers' medians are weighted by the heat that each mode carries, and that of the free path needn't be the product of the other two. These medians follow whichever modes still carry the heat, so more scattering can raise them.", "The carriers' speed along a direction is only its part that way, and the figures that name no direction are of the mean.", "Branches are counted from the lowest at each wavevector.", "The phonons' mesh has 1,089 wavevectors, and a listed mode's share of the heat is that of all its equivalent wavevectors together. The modes nearest Γ also stand for the longer waves that the mesh misses, so their shares, and those of the lowest frequencies, depend on the mesh. The four-phonon rates are sampled at random, so the lifetime and share of a mode that is scattered mostly that way can be far off.", "Tunnelling between branches is in the conductivity, and is left out of the shares of the heat and of the medians.", "The heat capacity and the diffusivity too are the vibrations' alone.", "Wavevectors q are in the reciprocal axes of the conventional cell.", "The remaining notes are on the crystal's structure and ground state.", "In our tests on five chlorides and bromides, the gap in r²SCAN with a U was up to 1.5 eV too narrow. We have tested no fluoride, whose gap may be several eV too narrow.", "r²SCAN+U can choose the wrong magnetic order, or give one to a crystal that really has none."], "caution": "The crystal's structure or ground state is in some doubt; see the notes after the results.", "structure": {"cell": {"a": 5.258, "c": 5.931}, "sites": [["In", "1a", 0, 0, 0], ["Al", "1d", "1/3", "2/3", 0.5], ["V", "1f", "2/3", "1/3", 0.5], ["F", "6l", 0.0386, 0.3905, 0.3278]], "relaxed_in": "r²SCAN+U (U = 1 eV on V)", "starting_structure": "a calculated one from the Alexandria database"}, "values": {"conductivity_W_per_m_K": 1.3, "conductivity_by_axis_W_per_m_K": {"a": 1.7, "b": 1.7, "c": 0.53}, "isotopically_pure_conductivity_W_per_m_K": 1.3, "conductivity_in_100_nm_grains_W_per_m_K": 1.2, "conductivity_by_axis_within_one_100_nm_grain_W_per_m_K": {"a": 1.6, "b": 1.6, "c": 0.49}, "frequency_below_which_heat_is_carried_in_100_nm_grains_cm-1": {"50%": 115, "90%": 301}, "percent_of_heat_by_the_lowest_three_branches_in_100_nm_grains": 28, "lattice_thermal_diffusivity_mm2_per_s": 0.61, "isochoric_heat_capacity_MJ_per_m3_K": 2.16, "heat_carriers": {"median_free_path_nm": 2.6, "median_speed_km_per_s": 1.8, "median_lifetime_ps": 1.4, "percent_of_heat_capacity_that_carries_half_the_heat": 6.9}, "heat_carriers_along_the_best_direction": {"median_speed_km_per_s": 1.5, "median_lifetime_ps": 1.3, "percent_of_heat_capacity_that_carries_half_the_heat": 4.3}, "heat_carriers_along_the_worst_direction": {"median_speed_km_per_s": 1.3, "median_lifetime_ps": 3.2, "percent_of_heat_capacity_that_carries_half_the_heat": 0.69}, "frequency_below_which_heat_is_carried_cm-1": {"50%": 105, "90%": 296}, "percent_of_heat_by_frequency_cm-1": {"0 to 50": 29, "50 to 100": 18, "100 to 150": 13, "150 to 200": 15, "200 to 250": 12, "250 to 300": 3, "300 to 350": 3, "350 to 400": 2, "over 400": 4}, "percent_of_heat_by_branch": {"1": 9, "2": 12, "3": 10, "4": 4, "5": 6, "6": 9, "7 to 27": 50}, "modes_that_carry_the_most_heat": [{"branch": 3, "at": "q = (1/11, 0, 0)", "equivalent_wavevectors": 6, "frequency_cm-1": 31, "speed_km_per_s": 4.3, "lifetime_ps": 8.1, "percent_of_heat": 3.9}, {"branch": 2, "at": "q = (1/11, 0, 0)", "equivalent_wavevectors": 6, "frequency_cm-1": 14, "speed_km_per_s": 2.1, "lifetime_ps": 20, "percent_of_heat": 2.4}, {"branch": 2, "at": "q = (1/11, 0, 1/9)", "equivalent_wavevectors": 12, "frequency_cm-1": 19, "speed_km_per_s": 2.0, "lifetime_ps": 11, "percent_of_heat": 2.2}, {"branch": 1, "at": "q = (1/11, 0, 1/9)", "equivalent_wavevectors": 12, "frequency_cm-1": 17, "speed_km_per_s": 2.1, "lifetime_ps": 11, "percent_of_heat": 2.2}, {"branch": 3, "at": "q = (1/11, 0, 1/9)", "equivalent_wavevectors": 12, "frequency_cm-1": 35, "speed_km_per_s": 3.5, "lifetime_ps": 3.3, "percent_of_heat": 1.8}, {"branch": 2, "at": "q = (1/11, 1/11, 0)", "equivalent_wavevectors": 6, "frequency_cm-1": 24, "speed_km_per_s": 2.0, "lifetime_ps": 10, "percent_of_heat": 0.9}, {"branch": 2, "at": "q = (2/11, −1/11, 1/9)", "equivalent_wavevectors": 6, "frequency_cm-1": 24, "speed_km_per_s": 1.9, "lifetime_ps": 12, "percent_of_heat": 0.8}, {"branch": 2, "at": "q = (1/11, 0, 2/9)", "equivalent_wavevectors": 12, "frequency_cm-1": 29, "speed_km_per_s": 2.0, "lifetime_ps": 4.9, "percent_of_heat": 0.7}], "heat_capacity_weighted_anharmonic_linewidth_percent_of_frequency": 3.9, "that_linewidth_without_four_phonon_scattering_percent": 2.1, "cubic_forces_at_classical_thermal_displacements_percent_of_harmonic": 18, "four_phonon_percent_of_heat_carrying_phonons_scattering": 26, "tunnelling_percent_of_conductivity": 17}, "ground_state": {"method": "r²SCAN+U", "program": "dft", "energy_above_hull_meV_per_atom": 60, "magnetic_order": "ferromagnetic", "kind_of_order_is_decided_in_this_method": false}, "notes_on_the_results": {"notes": ["The conductivity would be 43% higher without four-phonon scattering, and unchanged in the relaxation-time approximation.", "Our own correction for the longest sound waves, which phono3py's mesh samples poorly, gives 5% of the conductivity.", "The grains' walls are taken to scatter every phonon. The conductivity in grains includes 0.22 W/(m K) of tunnelling, which was calculated again with the walls' scattering added to the modes' widths. The values by axis within one grain include tunnelling.", "Tunnelling isn't calculated again for the mean values without four-phonon scattering and with one isotope of each element, but is held at 0.22 W/(m K).", "By the fitted force constants, the lowest optical mode at Γ is 56 cm⁻¹, moving the atoms mostly perpendicular to c, with 62% of its kinetic energy on In and 24% on F; and the lowest mode of the waves that double the cell, at L, is 38 cm⁻¹, moving the atoms mostly perpendicular to c, with 75% of its kinetic energy on In and 13% on F. Under 40 cm⁻¹ the fit can be off by tens of cm⁻¹, and can hide a weak instability. A mode can be low because its atoms are heavy, so these shares needn't show which atom is held most loosely.", "A separate calculation of its harmonic spectrum, by frozen waves, found no imaginary mode at its own wavevectors.", "The remaining notes are on the crystal's structure and ground state.", "The magnetic order is undecided, since the lowest states are too close to rank with confidence.", "The gap depends on the order: in r²SCAN+U and on the same k-points, another state, with opposed spins and no net moment, has a gap that is 0.06 eV wider."]}, "run_times": {"this_property": ["Drawing of randomly displaced supercells: 2 s on 4 vCPUs (AMD EPYC).", "r²SCAN+U single point, 90 runs (spin-polarised): from 7 s (36 atoms, 2×2×2 k-mesh) to 24 s (45 atoms, 12 k-points) on 16 vCPUs (AMD EPYC), summing to 21 min.", "r²SCAN+U single point, 72 runs (spin-polarised): from 15 s (27 atoms, 6 k-points) to 34 s (45 atoms, 4 k-points) on 4 vCPUs (AMD EPYC), summing to 29 min.", "PBEsol+U single point (9 atoms, 81 k-points, spin-polarised): 9 s on 4 vCPUs (AMD EPYC).", "PBEsol+U relaxation (9 atoms, 81 k-points, spin-polarised, 7 steps): 14 s on 4 vCPUs (AMD EPYC).", "PBEsol+U relaxation (9 atoms, 7×7×7 k-mesh, spin-polarised, 2 steps): 9 s on 16 vCPUs (AMD EPYC).", "PBEsol+U single point with band energies, 3 runs (9 atoms, 7×7×7 k-mesh, spin-polarised): from 18 s (bands at 18 k-points) to 26 s (bands at 69 k-points) on 4 vCPUs (AMD EPYC), summing to 62 s.", "PBEsol+U DFPT permittivity and Born charges with their ground state (9 atoms, 5×5×5 k-mesh, further k-points of its own for the field's response, spin-polarised): 20 s on 16 vCPUs (AMD EPYC).", "phono3py and FourPhonon, phonon Boltzmann transport with three-phonon scattering and randomly sampled four-phonon processes, after a fit of force constants to given forces (9 atoms, 1,089 three-phonon q-points): 4.3 min on 16 vCPUs (AMD EPYC).", "Together these used 8.8 vCPU-hours."]}}